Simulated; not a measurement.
{"formula": "Bi2CuPdO6", "space_group": "P2_1/c", "property": "orbital make-up of the electronic states", "method": {"name": "r²SCAN+U (U = 3 eV on Cu), with Löwdin's projections of the states", "program": "our DFT code", "known_error": "In our tests on eleven compounds of Cr to Ni, VASP's U, which acts on other orbitals than our DFT code's, gave the d states 1 to 9 points more of the valence edge, in one made the lowest empty state another band's, and moved the d states' centre up by up to 0.4 eV and the anion's p down by up to 0.6 in the five where those were compared, while another choice of orbitals often changes a share by 10 to 60% of itself."}, "notes": ["Our DFT code projects the states on free atoms' orbitals, made orthogonal by Löwdin's method, and our own script averages over energy, so counts and shares are approximate.", "A shell's centre is the mean energy of the middle 80% of its filled states, over all its element's atoms, and its marks are the means around their 10% and 90% points. Its count includes its share of the bonds, so a formally empty shell has one too.", "What a shell has below the lowest energy that is counted, as in the 2s bands of N, O and F, is left out, so its count can be short.", "Energies are from the valence-band top, and states are counted down to −12 eV, or −17 for Bi 6s. A shell may have gaps between its marks, so its centre is a mean and needn't be a level. Weight in a distant band can pull a mark far out, and the centre too.", "The U lowers the filled states of the shell that it acts on and raises the empty ones, so these figures depend on its size.", "The shares of the highest filled and the lowest empty state are means over any states that are degenerate with them. Those within 0.3 eV can differ, since a flatter band nearby can outweigh that state.", "The rest of the states lies in shells that aren't named, such as most elements' outer s, or in no orbital, as between the atoms. Most metals' empty p shells aren't projected on, so their neighbours' counts and shares take in part of that weight.", "These states are calculated without spin–orbit coupling, which would split Bi 6p.", "The remaining notes are on the crystal's structure and ground state.", "In our tests on ten oxides and oxychlorides of divalent Cu, the gap in r²SCAN with a U missed measured ones by 0.4 eV on average, and was from 1.0 too narrow to 0.4 too wide.", "r²SCAN+U can choose the wrong magnetic order, or give one to a crystal that really has none.", "Where Cu is beyond divalent, the gap and the moments can be false: r²SCAN with a U gave both to LaCuO₃, whose films are paramagnetic metals (Wang et al., arXiv:2504.07369, 2025)."], "caution": "The crystal's structure or ground state is in some doubt; see the notes after the results.", "structure": {"cell": {"a": 5.384, "b": 5.51, "c": 10.125, "beta": 122.42}, "sites": [["Bi", "4e", 0.2128, 0.0586, 0.7194], ["Cu", "2a", 0, 0, 0], ["Pd", "2d", 0.5, 0, 0.5], ["O", "4e", 0.1667, 0.1893, 0.4872], ["O", "4e", 0.216, 0.715, 0.4328], ["O", "4e", 0.3655, 0.0481, 0.2751]], "relaxed_in": "r²SCAN+U (U = 3 eV on Cu)", "starting_structure": "a calculated one from the Alexandria database"}, "values": {"filled_shells": {"Bi 6s": {"electrons_per_atom": 1.8, "centre_eV": -8.59, "lower_mark_eV": -10.4, "upper_mark_eV": -1.3}, "Bi 6p": {"electrons_per_atom": 1.3, "centre_eV": -3.91, "lower_mark_eV": -6.2, "upper_mark_eV": -1.4}, "Cu 3d": {"electrons_per_atom": 9.2, "centre_eV": -3.84, "lower_mark_eV": -5.8, "upper_mark_eV": -1.9}, "Pd 4d": {"electrons_per_atom": 7.9, "centre_eV": -3.96, "lower_mark_eV": -6.4, "upper_mark_eV": -1.1}, "O 2p": {"electrons_per_atom": 5.0, "centre_eV": -3.23, "lower_mark_eV": -6.3, "upper_mark_eV": -0.8}}, "shares_within_0.3_eV_of_the_valence_band_top_percent": {"O 2p": 67, "Pd 4d": 14, "Bi 6s": 10, "Cu 3d": 4, "Bi 6p": 3, "the rest": 3}, "shares_within_0.3_eV_of_the_conduction_band_bottom_percent": {"Cu 3d": 37, "O 2p": 35, "Pd 4d": 19, "Bi 6p": 2, "Bi 6s": 1, "the rest": 7}, "shares_of_the_highest_filled_state_percent": {"O 2p": 64, "Pd 4d": 15, "Bi 6s": 10, "Cu 3d": 4, "Bi 6p": 4, "the rest": 3}, "shares_of_the_lowest_empty_state_percent": {"Cu 3d": 34, "O 2p": 29, "Pd 4d": 25, "Bi 6p": 2, "the rest": 9}}, "ground_state": {"method": "r²SCAN+U", "program": "our DFT code", "energy_above_hull_meV_per_atom": 63, "magnetic_order": "antiferromagnetic"}, "notes_on_the_results": {"notes": ["The remaining notes are on the crystal's structure and ground state.", "The electrons with a U may settle in several states, and this is the lowest that a search found in this cell.", "The ground state's band edges weren't searched for again with spin–orbit coupling, so its gap with that may be too wide."]}, "run_times": {"this_property": ["Our DFT code, r²SCAN+U single point with density of states (40 atoms, 4×4×4 k-mesh, 448-point k-mesh for the density of states, spin-polarised): 4.0 min on 16 vCPUs (AMD EPYC)."]}}